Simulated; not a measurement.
{"series": "cyclo[CH(O)CH2CH2CHCHCH2CH2CH]* → cyclo[CCH2CH2CH(O)CHCH2CH2CH]* + H*, on the clean faces of conductors", "what_changes": "the face", "about": "These values are gathered from the members' own records, and the series may have further members that aren't given here. A pair of members is compared in the methods that have both. The methods disagree on it if two put it in opposite orders, each by more than any stated margin, and it's otherwise too close to tell if one is within that margin. Signs are counted likewise. A percentage is null where the mean size is within the margin. Agreement between methods doesn't show that they're right.", "quantities": [{"quantity": "the reaction's energy, in eV", "methods_and_checks": ["Plane-wave PAW DFT. rev-vdW-DF2 made the structures and vibrations, from starts that learned potentials proposed, and r²SCAN+rVV10, optB88-vdW and RPBE are single points on those structures. optB88-vdW is close kin to rev-vdW-DF2, so their agreement shows little, and RPBE has no dispersion, so it binds large fragments too weakly. A star marks what is adsorbed. Each fragment is alone in its cell on a clean face, where a film that grows is crowded and rough. Energies are electronic, with no zero-point energy unless they say so. Against 9 binding energies of H, O and small molecules on Ru, Rh and Ir, derived from measurements, the mean absolute error was 0.33 eV (29% of the mean size) in rev-vdW-DF2, 0.49 (43%) in r²SCAN+rVV10, 0.33 (29%) in optB88-vdW and 0.29 (25%) in RPBE. In rev-vdW-DF2, all of them were too strong. RPBE's error is mostly that of NH₃ and two alkanes, which it binds too weakly or not at all. In rev-vdW-DF2, 7 differences between them of over 0.2 eV (0.61 on average) were 25% off, and 100% had the right sign. So rev-vdW-DF2 missed our pass mark (0.2 eV and 25%, with differences under 50% off and 85% right in sign). Trends between faces are barely tested. No measured case had a halogen, a precursor or a large ligand, or was on Mo or a compound."], "members": [{"member": "Rh(111)", "rev-vdW-DF2": -0.45, "r²SCAN+rVV10": -0.49, "optB88-vdW": -0.27, "RPBE": -0.24}, {"member": "Rh(211)", "rev-vdW-DF2": -0.24, "r²SCAN+rVV10": -0.23, "optB88-vdW": -0.23, "RPBE": -0.21}, {"member": "Ru(0001)", "rev-vdW-DF2": -0.46, "r²SCAN+rVV10": -0.5, "optB88-vdW": -0.4, "RPBE": -0.37}], "agreement": {"margin": 0.05, "all methods but RPBE": {"on_each_member's_sign": {"agree": 3, "disagree": 0}, "on_each_pair's_order": {"agree": 1, "disagree": 0, "too_close_to_tell": 2}}, "all methods": {"on_each_member's_sign": {"agree": 3, "disagree": 0}, "on_each_pair's_order": {"agree": 1, "disagree": 0, "too_close_to_tell": 2}}, "r²SCAN+rVV10 against rev-vdW-DF2": {"on_each_member's_sign": {"agree": 3, "disagree": 0}, "on_each_pair's_order": {"agree": 2, "disagree": 0, "too_close_to_tell": 1}, "mean_difference": -0.0233, "mean_absolute_difference_as_percent_of_the_mean_size": 7.8, "mean_absolute_difference_in_changes_between_members_as_percent_of_their_mean_size": 22.7}, "optB88-vdW against rev-vdW-DF2": {"on_each_member's_sign": {"agree": 3, "disagree": 0}, "on_each_pair's_order": {"agree": 1, "disagree": 0, "too_close_to_tell": 2}, "mean_difference": 0.0833, "mean_absolute_difference_as_percent_of_the_mean_size": 21.7, "mean_absolute_difference_in_changes_between_members_as_percent_of_their_mean_size": 77.3}, "RPBE against rev-vdW-DF2": {"on_each_member's_sign": {"agree": 3, "disagree": 0}, "on_each_pair's_order": {"agree": 1, "disagree": 0, "too_close_to_tell": 2}, "mean_difference": 0.11, "mean_absolute_difference_as_percent_of_the_mean_size": 28.7, "mean_absolute_difference_in_changes_between_members_as_percent_of_their_mean_size": 81.8}}}, {"quantity": "the barrier, as the rise from the reactants to the highest of them, the top and the products, in eV", "methods_and_checks": ["Plane-wave PAW DFT. rev-vdW-DF2 made the structures and vibrations, from starts that learned potentials proposed, and r²SCAN+rVV10, optB88-vdW and RPBE are single points on those structures. optB88-vdW is close kin to rev-vdW-DF2, so their agreement shows little, and RPBE has no dispersion, so it binds large fragments too weakly. A star marks what is adsorbed. Each fragment is alone in its cell on a clean face, where a film that grows is crowded and rough. Energies are electronic, with no zero-point energy unless they say so. Against 15 barriers of small molecules on Ru, Rh, Ir and NiAl, derived from measurements (three are those of functionals that match molecular beams, one of them RPBE), the mean absolute error was 0.41 eV (46% of the mean size) in rev-vdW-DF2, 0.50 (55%) in r²SCAN+rVV10, 0.35 (39%) in optB88-vdW and 0.16 (18%) in RPBE. On average rev-vdW-DF2 put the 7 from the gas 0.56 eV (77%) too low, the 5 splittings on the surface 0.29 eV (31%) too low and the 3 recombinations 0.28 eV (22%) too high. In rev-vdW-DF2, 29 differences between them of over 0.2 eV (0.87 on average) were 58% off, and 86% had the right sign. So rev-vdW-DF2 missed our pass mark (0.2 eV and 25%, with differences under 50% off and 85% right in sign). RPBE met it. Trends between faces are barely tested. No measured case had a halogen, a precursor or a large ligand, or was on Mo or a silicide."], "members": [{"member": "Rh(111)", "rev-vdW-DF2": 0.28, "r²SCAN+rVV10": 0.29, "optB88-vdW": 0.46, "RPBE": 0.46}, {"member": "Rh(211)", "rev-vdW-DF2": 0.39, "r²SCAN+rVV10": 0.45, "optB88-vdW": 0.42, "RPBE": 0.44}, {"member": "Ru(0001)", "rev-vdW-DF2": 0.14, "r²SCAN+rVV10": 0.14, "optB88-vdW": 0.18, "RPBE": 0.2}], "agreement": {"margin": 0.05, "all methods but RPBE": {"on_each_member's_sign": {"agree": 3, "disagree": 0}, "on_each_pair's_order": {"agree": 2, "disagree": 0, "too_close_to_tell": 1}}, "all methods": {"on_each_member's_sign": {"agree": 3, "disagree": 0}, "on_each_pair's_order": {"agree": 2, "disagree": 0, "too_close_to_tell": 1}}, "r²SCAN+rVV10 against rev-vdW-DF2": {"on_each_member's_sign": {"agree": 3, "disagree": 0}, "on_each_pair's_order": {"agree": 3, "disagree": 0}, "mean_difference": 0.0233, "mean_absolute_difference_as_percent_of_the_mean_size": 8.6, "mean_absolute_difference_in_changes_between_members_as_percent_of_their_mean_size": 24.0}, "optB88-vdW against rev-vdW-DF2": {"on_each_member's_sign": {"agree": 3, "disagree": 0}, "on_each_pair's_order": {"agree": 2, "disagree": 0, "too_close_to_tell": 1}, "mean_difference": 0.0833, "mean_absolute_difference_as_percent_of_the_mean_size": 30.9, "mean_absolute_difference_in_changes_between_members_as_percent_of_their_mean_size": 60.0}, "RPBE against rev-vdW-DF2": {"on_each_member's_sign": {"agree": 3, "disagree": 0}, "on_each_pair's_order": {"agree": 2, "disagree": 0, "too_close_to_tell": 1}, "mean_difference": 0.0967, "mean_absolute_difference_as_percent_of_the_mean_size": 35.8, "mean_absolute_difference_in_changes_between_members_as_percent_of_their_mean_size": 52.0}}}]}